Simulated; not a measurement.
{"formula": "Mg2VO3", "space_group": "P-3m1", "property": "electronic permittivity and Born charges", "method": {"name": "HSE06 perturbation theory, with the ions held, on the structure from r²SCAN+U (U = 1 eV on V), in its magnetic order and averaged over that order's domains", "program": "dft", "known_error": "In our tests of HSE06 on 15 magnetic insulators, beside four in which it gave no value or didn't finish, the electronic permittivity was typically 6% from the measured one, and no crystal's mean error was much over 10%, except in two compounds of Eu, whose values were 20 and 51% too high."}, "notes": ["The indices and the reflectance, at normal incidence, hold well below the gap and above the vibrations, and the polarisability is by Clausius and Mossotti's relation. A single permittivity is a mean over directions, and the single index and the reflectance follow from the mean electronic permittivity. The principal indices are listed lowest first, and the birefringence is their spread.", "Tensors have x along a and y in the plane of a and b, and a Born tensor is that of the atom at its site's listed position, with a row for each direction of the field. An element's sites are numbered in the structure's order.", "The structure's stability wasn't tested in HSE06.", "The remaining notes are on the crystal's structure and ground state.", "In our tests on oxides, the gap in r²SCAN with a U missed measured ones by 0.5 eV on average, and was about as often too wide as too narrow.", "r²SCAN+U can choose the wrong magnetic order, or give one to a crystal that really has none."], "caution": "The crystal's structure or ground state is in some doubt; see the notes after the results.", "structure": {"cell": {"a": 2.983, "c": 7.427}, "sites": [["Mg", "2d", "1/3", "2/3", 0.3367], ["V", "1a", 0, 0, 0], ["O", "1b", 0, 0, 0.5], ["O", "2d", "1/3", "2/3", 0.8229]], "relaxed_in": "r²SCAN+U (U = 1 eV on V)", "starting_structure": "a calculated one from the Open Quantum Materials Database"}, "values": {"electronic_permittivity": 3.73, "refractive_index": 1.93, "principal_refractive_indices": [1.845, 1.972, 1.972], "birefringence": 0.127, "reflectance_below_the_gap": 0.101, "electronic_polarisability_Å3_per_formula_unit": 6.51, "electronic_permittivity_tensor": [[3.89, 0, 0], [0, 3.89, 0], [0, 0, 3.4]], "born_charges_e": [{"site": "Mg", "mean": 2.13, "tensor": [[2.03, 0, 0], [0, 2.03, 0], [0, 0, 2.33]]}, {"site": "V", "mean": 1.73, "tensor": [[1.87, 0, 0], [0, 1.87, 0], [0, 0, 1.44]]}, {"site": "O1", "mean": -2.08, "tensor": [[-2.0, 0, 0], [0, -2.0, 0], [0, 0, -2.26]]}, {"site": "O2", "mean": -1.95, "tensor": [[-1.96, 0, 0], [0, -1.96, 0], [0, 0, -1.92]]}]}, "ground_state": {"method": "r²SCAN+U", "program": "dft", "energy_above_hull_meV_per_atom": 0, "magnetic_order": "antiferromagnetic"}, "notes_on_the_results": {"notes": ["The remaining notes are on the crystal's structure and ground state.", "The lowest calculated mixture of competing phases rests on the fitted energy of V, with which that metal's compounds are usually off by 0.1 eV for each of its atoms, and seldom by over 0.3. Alloys and other metal-rich compounds of V are left out in r²SCAN+U, and one of them might lower the mixture.", "A non-collinear magnetic order, of which none was calculated, is likely to be lower.", "In its magnetic order, a distortion strains the crystal by up to 0.3% and shifts atoms by up to 0.05 Å, which is averaged out in the structure that is given."]}, "run_times": {"this_property": ["HSE06 single point (24 atoms, 24 k-points, spin-polarised): 7.5 min on 16 vCPUs (Intel Xeon).", "HSE06 DFPT permittivity and Born charges with their ground state (24 atoms, 24 k-points, spin-polarised): 35 min on 16 vCPUs (Intel Xeon).", "Together these used 11 vCPU-hours."]}}